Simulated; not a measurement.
{"formula": "Ba2CaAl2P4", "space_group": "C2/m", "property": "point defect", "of": {"defect": "La on Ba's site"}, "method": {"name": "DD-RSH-CAM supercell at one k-point, with the atoms held where r²SCAN+rVV10 left them after a search in PBEsol, and corrected for its size", "program": "VASP 6.6.1, with our DFT code for the band gap and the permittivities, and pydefect 0.10.1 for the correction", "known_error": "Seventeen donors' levels were 0.19 eV from measured ones on average, but the six deeper than 0.1 eV were 0.4 off and the worst 1.7."}, "notes": ["Charges from +1 to −1 were calculated, in a supercell of 54 atoms whose images lie 10.7 Å apart. There, at one mean-value k-point, away from Γ, VASP relaxed eleven defect structures with PBEsol, and then, with r²SCAN+rVV10, the best at each charge that the defect held. A relaxation stops, often at its first step in the second functional, once it is predicted to gain under 4 meV more in the first or 8 meV in the second, and that gain is counted. One that runs out of steps may have up to 50 meV left. The size correction (after Kumagai and Oba) uses a static permittivity of 14.5 to 17.1 by axis.", "Only the nearest neighbours are listed, so longer bonds may be left out.", "A shallow level's depth isn't the hybrid's own, since the model takes its mass and permittivity from the study in r²SCAN."], "caution": "Some of these results are doubtful; see the notes after them.", "values": {"host_band_gap_eV": 1.12, "stable_charges": [1, 0], "transition_levels": [{"charges": "+1/0", "above_valence_band_eV": 1.11, "below_conduction_band_eV": 0.02, "kind": "shallow donor"}]}, "structure": {"cell": {"a": 15.568, "b": 4.015, "c": 7.581, "beta": 109.69}, "sites": [["Ba", "4i", 0.1233, 0, 0.5421], ["Ca", "2a", 0, 0, 0], ["Al", "4i", 0.329, 0, 0.0229], ["P", "4i", 0.2109, 0, 0.1747], ["P", "4i", 0.4723, 0, 0.2469]], "relaxed_in": "r²SCAN+rVV10", "starting_structure": "a calculated one from the Alexandria database"}, "ground_state": {"method": "r²SCAN+rVV10", "program": "our DFT code", "energy_above_hull_meV_per_atom": 6, "magnetic_order": "none"}, "notes_on_the_results": {"notes": ["VASP then ran DD-RSH-CAM on two of the defect's structures and on the perfect cell, with the atoms held. Those are the states that were stable in r²SCAN or might become so, with any other spin that lay lowest in PBEsol but that neither of the two could hold, and the hybrid hasn't tested any other charge. The valence-band top is the perfect cell's highest level, moved by r²SCAN's step from its k-point to the true top, and the gap of 1.1 eV is DD-RSH-CAM's by our DFT code. DD-RSH-CAM's share of exact exchange falls from 100% at short range to 12% at long range, which is the inverse of the crystal's electronic permittivity, and is half way between at 0.4 Å.", "As the Fermi level rises through the gap, the defect's charge goes from +1 to 0. (+1/0) is shallow: no deeper state of its electron was found, and a hydrogen-like model with a calculated band mass of 0.34 free-electron masses binds it by roughly 0.018 eV. No negative state was found to be stable in the gap.", "Counting from the valence-band top, the study from r²SCAN+rVV10's energies, in HSE06's gap of 1.0 eV, has (+1/0) shallow, about 0.018 eV from the conduction-band bottom by a hydrogen-like model.", "At a charge of +1, it has 7 P at 2.92 to 3.61 Å, 1 Ba at 3.64 Å, 2 Al at 3.70 Å and 1 Ca at 3.85 Å, where Ba had 7 P at 3.23 to 3.49 Å, 1 Ba at 3.67 Å, 2 Al at 3.72 Å and 1 Ca at 3.91 Å, and lies 0.3 Å off the site.", "Where La has a partly filled d or f shell, its levels are less sure, since its structures and spins come from semilocal functionals, and a hybrid too can misplace such a shell. At a charge of −1 the extra electrons spread widely from each of the search's usual starting structures that settled in PBEsol, whose conduction band lies too low. So four distorted starting structures were relaxed again at a k-point where that band lies 0.05 eV higher. None gave a settled structure with those electrons localised in the gap. A DX centre isn't ruled out.", "The remaining notes are on the crystal's structure and ground state.", "At its size, the gap in r²SCAN+rVV10 is typically 20 to 40% too narrow, by our tests, and can be under half the real one."]}, "run_times": {"this_property": ["Our DFT code, r²SCAN DFPT permittivity and Born charges with their ground state (9 atoms, 200 k-points, 945-point k-mesh for the density and further k-points of its own for the field's response): 68 s on 16 vCPUs (AMD EPYC).", "Our DFT code, RPA@r²SCAN dielectric matrix at one q-point with its ground state (9 atoms, 3 k-points, 931 empty bands, 150 eV screening cutoff): 13 s on 16 vCPUs (AMD EPYC).", "Our DFT code, DD-RSH-CAM single point (9 atoms, 80 k-points): 86 s on 16 vCPUs (AMD EPYC).", "Our DFT code, DD-RSH-CAM's screened stand-in single point with band energies (9 atoms, 80 k-points, bands at 3 k-points): 2.2 min on 16 vCPUs (AMD EPYC).", "Our DFT code, r²SCAN single point, 2 runs (9 atoms): 9 s (48 k-points) and 17 s (200 k-points) on 4 vCPUs (AMD EPYC).", "Our DFT code, r²SCAN single point with band energies (9 atoms, 108 k-points, bands at 179 k-points): 9 s on 16 vCPUs (AMD EPYC).", "Our DFT code, r²SCAN single point with band energies, 2 runs (9 atoms, 108 k-points): 12 s (bands at 37 k-points) and 20 s (bands at 32 k-points) on 4 vCPUs (AMD EPYC).", "Our DFT code, HSE06 single point with band energies (9 atoms, 80 k-points, bands at 3 k-points): 2.0 min on 16 vCPUs (AMD EPYC).", "Our DFT code, r²SCAN single point with band energies (9 atoms, 96 k-points, bands at 4 k-points): 12 s on 4 vCPUs (AMD EPYC).", "Our DFT code, r²SCAN DFPT Γ-point phonons, permittivity and Born charges with their ground state (9 atoms, 200 k-points, 945-point k-mesh for the density and further k-points of its own for the field's response): 1.7 min on 16 vCPUs (AMD EPYC).", "pydefect, finite-size charge corrections, 17 runs: 2 s each on 4 vCPUs (Intel Xeon), summing to 34 s.", "Its runs, timed or not, include those on the perfect crystal, and the semilocal search for the defect's structures."]}}